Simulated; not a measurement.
{"subject": "A step of wet etching: the Ge–Ge bond of GeH(OH)₂–GeH₃, attacked in water by F⁻, with 3 further water molecules", "context": "The cluster is a free molecule that stands for one site of germanium, with no lattice to hold it. The etchant is met in ammonium fluoride and buffered HF. Clusters and etchants are crossed systematically, so this needn't be a workable etch, and one step's rate isn't a film's etch rate.", "cluster_smiles": "[OH][GeH:1]([OH])[GeH3:2]", "etchant_smiles": "[F-:3]", "numbered_atoms": "1 is the centre, 2 leaves it, and 3 or an atom like it attacks. Protons on N, O, S and halogens are free to move, so the names are of the starting forms.", "total_charge": -1, "method": {"search": "A learned potential (OrbMol-v2), with a correction for the solvent that we fitted to DFT, searched at random for the complexes, intermediates and saddles, with protons passing directly or by way of the other molecules. It kept only paths on which the named etchant breaks the named bond, though a water may bind the centre too, and which leave the cluster's other bonds whole. So an attack by another of the molecules, on another bond or on a capping group may be faster. Most of that search ran on a quicker network that we taught to copy the potential, which then refined the lowest. All structures are closed shells, so no path by way of radicals, or of the solid's own electrons and holes, was searched.", "structures_and_vibrations": "B3LYP-D4 in PySCF, in a C-PCM continuum of water with SMD's radii (but at least 2 Å for metals), then converged the lowest candidates, followed each saddle downhill to both its ends by relaxations in short steps, and gave the vibrations, by differences of its forces. Its basis is def2-SVP on H to F, and def2-TZVP on heavier atoms without the main groups' f functions, with diffuse functions on N, chalcogens and halogens. Every structure, vibration and energy here is from DFT or beyond. ", "energies": "Final energies are single points by PySCF, in the def2-TZVPD basis with density fitting, in SMD's continuum of water at 25 °C, with SMD18's radii for Br and I and at least 2 Å for each metal. Elements past Kr have def2's scalar-relativistic core potentials, and there is no other relativity, no spin–orbit coupling and no counterpoise correction. The second continuum is C-PCM, with 1.2 times the van der Waals radii (1.32 Å for H, and at least 2.4 Å for metals) and no surface tensions. The values in a vacuum are on the same structures. There most ions with two or more negative charges don't bind their last electrons, which only the basis holds in. CCSD(T) is a composite estimate of its basis limit in a vacuum, with ωB97M-V's solvation energy added: Hartree–Fock in quadruple zeta, MP2's correlation extrapolated from triple and quadruple zeta (both by PySCF), and Psi4's DLPNO-CCSD(T) less its local MP2 in triple zeta, with its normal cut-offs, but for a tight one on pairs and looser ones on triples. The bases are jun-cc-pV(n+d)Z for H, B to F and Al to Cl, cc-pwCVnZ for the d block, and aug-cc-pwCVnZ less its highest diffuse shell for the heavier p block, with core potentials from Cu on. The d block's outer cores and the heavier p block's d shells are correlated, and other cores are frozen. On 14 small reactions of ours, the local approximation was 0.014 eV (0.6% of their mean size) from canonical CCSD(T) on average, and at most 0.04 eV (3%), and bound every complex a little too weakly.", "charges_and_bond_orders": "Charges, Wiberg's bond orders (both in intrinsic atomic orbitals) and frontier levels are ωB97M-V's in SMD. Atoms are numbered by their lines in that point's own structure, and angles are in degrees.", "free_energies": "A free energy adds to each method's energy the zero-point and thermal terms of a rigid rotor and harmonic oscillator, with Grimme's free-rotor entropy for soft modes, at 1 mol/L. Each state is the lowest arrangement that was found for it, with no symmetry number or entropy of conformers, so values are for one bond. Changes of conformer and of hydrogen bonds, the moves of protons away from an intermediate's centre or within the reactants' and products' complexes, and a metal's uptake of water are all taken to be fast.", "barriers_and_rates": "The barrier is the largest rise in free energy along the path, from the separate reactants, their complex, or any intermediate that is reached before that rise's top. B3LYP-D4, with estimated thermal terms, judges which minima off the path are so reached. But where such a minimum seemed deep enough to raise the barrier, and its way in lay within about 30 kJ/mol of that top, ωB97M-V at 25 °C settles it for all methods. Every method's barrier is along the path that is lowest by ωB97M-V, which needn't be its own lowest. Rates are Eyring's, with no tunnelling or recrossing. The continuum is that of pure water at 25 °C at every temperature, which is a rough stand-in for a hot or concentrated bath, and its own entropy is counted in the energy. Bringing molecules together costs a gas's entropy here, so a barrier from the separate reactants probably grows too fast with temperature, by roughly 15 kJ/mol in 100 K, and these rates give no reliable activation energy."}, "known_errors": "These calculations missed their check against measurements, in every method. On 31 measured rates of molecules in water, ωB97M-V's barriers are 13 kJ/mol (17%) off on average, which is over a hundredfold in rate. It orders 49 of 53 clearly different pairs of molecules' rates rightly, but its differences are about as far off as the measured ones are large. Against 19 etch rates of Si, Ge and their compounds, each taken as one site's barrier, it's 27 kJ/mol (30%) off, and orders only 16 of 21 clear pairs rightly, so it doesn't predict selectivities. Its 22 activation energies are 30 kJ/mol (51%) too low on average. No molecule tested an oxidation, fluoride's attack on Si, or any bond of Si or Ge but Si–O, and nothing tested HfO₂, ZrO₂, a low-k film or any III–V compound but AlN. For bonds of Ge, ωB97M-V rightly makes SiGe slower than Si in TMAH, but with a barrier 40 kJ/mol (46%) too high. That of Ge in H₂O₂ is 57 (83%) too high, which wrongly makes it slower than Si there, though it really etches far faster. In our own tests, three new searches in place of the one, with an earlier and less thorough way of following them up, moved 102 barriers by 4 kJ/mol (6%) on average, 13 of them by over 10, and by at most 26. Converging and vibrating the structures again in a triple-zeta basis on every atom moved 21 smaller cases' barriers by 1.2 kJ/mol (1.4%) on average, and by at most 4. The forces leave out the grid's response. Adding it, on a finer grid, moved 34 structures' free energies by 0.3 kJ/mol on average (0.4% of a typical barrier), and by at most 3.", "separate_reactants": {"about": "The zero of every level is the cluster alone at 1 mol/L, and the etchant together with its waters at 1 mol/L, each in the continuum.", "cluster": {"centre": "Ge2", "centre's_charge": 1.05, "centre's_neighbours": [{"atoms": "Ge2–Ge4", "group": "GeH₃, which leaves", "length_ang": 2.439, "bond_order": 0.94, "charge": 0.25}, {"atoms": "Ge2–O1", "group": "OH", "length_ang": 1.823, "bond_order": 0.74, "charge": -0.89, "hydrogen_bonds_accepted": 0, "angle_from_the_leaving_atom": 111}, {"atoms": "Ge2–O3", "group": "OH", "length_ang": 1.823, "bond_order": 0.74, "charge": -0.89, "hydrogen_bonds_accepted": 0, "angle_from_the_leaving_atom": 111}, {"atoms": "Ge2–H6", "group": "H", "length_ang": 1.534, "bond_order": 0.93, "charge": -0.1, "angle_from_the_leaving_atom": 121}], "highest_filled_eV": -9.793, "lowest_empty_eV": 1.009}, "etchant_with_its_waters": {"molecules": "F⁻ + 3 H₂O", "highest_filled_eV": -11.043, "imaginary_modes_counted_as_real_per_cm": ["44i"]}}, "mechanism": "associative: the centre takes a new group, and the bond breaks afterwards", "lowest_path_found": [{"point": "the reactants' complex", "molecules": "Ge₂H₆O₂ + F⁻ + 3 H₂O", "free_energy_at_25_C_kJ_per_mol": {"ωB97M-V": 28.3, "PBE0-D3(BJ)": 24.8, "r²SCAN-D4": 19.7, "LC-ωPBE-D3(BJ)": 32.3, "ωB97M-V in C-PCM": 20.6}, "energy_without_thermal_terms_by_ωB97M-V_kJ_per_mol": -47.6, "centre": "Ge2", "centre's_charge": 1.04, "centre's_neighbours": [{"atoms": "Ge2–Ge4", "group": "GeH₃, which leaves", "length_ang": 2.44, "bond_order": 0.93, "charge": 0.24}, {"atoms": "Ge2–O1", "group": "OH", "length_ang": 1.808, "bond_order": 0.77, "charge": -0.92, "hydrogen_bonds_accepted": 0, "angle_from_the_leaving_atom": 111}, {"atoms": "Ge2–O3", "group": "OH", "length_ang": 1.824, "bond_order": 0.74, "charge": -0.87, "hydrogen_bonds_accepted": 1, "angle_from_the_leaving_atom": 109}, {"atoms": "Ge2–H10", "group": "H", "length_ang": 1.537, "bond_order": 0.93, "charge": -0.1, "angle_from_the_leaving_atom": 119}]}, {"point": "saddle 1", "what": "Between the two ends of its descents, Ge2–F5 forms.", "unstable_mode_per_cm": "31i", "that_mode_mostly_changes": ["Ge2–F5"], "free_energy_at_25_C_kJ_per_mol": {"ωB97M-V": 39.9, "PBE0-D3(BJ)": 44.6, "r²SCAN-D4": 37.9, "LC-ωPBE-D3(BJ)": 46.1, "ωB97M-V in C-PCM": 35.3}, "energy_without_thermal_terms_by_ωB97M-V_kJ_per_mol": -28.4, "note": "By ωB97M-V, with the thermal terms, it lies under a neighbouring minimum, and so is no barrier from that side.", "centre": "Ge2", "centre's_charge": 1.04, "centre's_neighbours": [{"atoms": "Ge2–Ge4", "group": "GeH₃, which leaves", "length_ang": 2.427, "bond_order": 0.95, "charge": 0.27}, {"atoms": "Ge2–O1", "group": "OH", "length_ang": 1.84, "bond_order": 0.71, "charge": -0.91, "hydrogen_bonds_accepted": 0, "angle_from_the_leaving_atom": 104}, {"atoms": "Ge2–O3", "group": "OH", "length_ang": 1.836, "bond_order": 0.69, "charge": -0.86, "hydrogen_bonds_accepted": 1, "angle_from_the_leaving_atom": 114}, {"atoms": "Ge2–F5", "group": "F", "length_ang": 2.568, "bond_order": 0.11, "charge": -0.7, "hydrogen_bonds_accepted": 2, "angle_from_the_leaving_atom": 79}, {"atoms": "Ge2–H10", "group": "H", "length_ang": 1.538, "bond_order": 0.89, "charge": -0.12, "angle_from_the_leaving_atom": 123}]}, {"point": "intermediate 1", "what": "an adduct", "molecules": "Ge₂H₆O₂F⁻ + 3 H₂O", "free_energy_at_25_C_kJ_per_mol": {"ωB97M-V": 43.5, "PBE0-D3(BJ)": 49.0, "r²SCAN-D4": 38.6, "LC-ωPBE-D3(BJ)": 53.7, "ωB97M-V in C-PCM": 28.8}, "energy_without_thermal_terms_by_ωB97M-V_kJ_per_mol": -33.5, "centre": "Ge2", "centre's_charge": 1.05, "centre's_neighbours": [{"atoms": "Ge2–Ge4", "group": "GeH₃, which leaves", "length_ang": 2.432, "bond_order": 0.93, "charge": 0.25}, {"atoms": "Ge2–O1", "group": "OH", "length_ang": 1.849, "bond_order": 0.68, "charge": -0.86, "hydrogen_bonds_accepted": 1, "angle_from_the_leaving_atom": 115}, {"atoms": "Ge2–O3", "group": "OH", "length_ang": 1.918, "bond_order": 0.57, "charge": -0.89, "hydrogen_bonds_accepted": 1, "angle_from_the_leaving_atom": 102}, {"atoms": "Ge2–F5", "group": "F", "length_ang": 2.086, "bond_order": 0.3, "charge": -0.7, "hydrogen_bonds_accepted": 1, "angle_from_the_leaving_atom": 87}, {"atoms": "Ge2–H10", "group": "H", "length_ang": 1.537, "bond_order": 0.89, "charge": -0.13, "angle_from_the_leaving_atom": 126}]}, {"point": "saddle 2", "what": "Between the two ends of its descents, Ge2–Ge4 breaks.", "unstable_mode_per_cm": "71i", "that_mode_mostly_changes": ["Ge2–Ge4"], "free_energy_at_25_C_kJ_per_mol": {"ωB97M-V": 109.6, "PBE0-D3(BJ)": 111.6, "r²SCAN-D4": 104.6, "LC-ωPBE-D3(BJ)": 132.9, "ωB97M-V in C-PCM": 93.3}, "energy_without_thermal_terms_by_ωB97M-V_kJ_per_mol": 41.8, "centre": "Ge2", "centre's_charge": 1.5, "centre's_neighbours": [{"atoms": "Ge2–Ge4", "group": "GeH₃, which leaves", "length_ang": 3.394, "bond_order": 0.15, "charge": -0.36}, {"atoms": "Ge2–O1", "group": "OH", "length_ang": 1.78, "bond_order": 0.78, "charge": -0.86, "hydrogen_bonds_accepted": 1, "angle_from_the_leaving_atom": 87}, {"atoms": "Ge2–O3", "group": "OH", "length_ang": 1.788, "bond_order": 0.77, "charge": -0.88, "hydrogen_bonds_accepted": 0, "angle_from_the_leaving_atom": 76}, {"atoms": "Ge2–F5", "group": "F", "length_ang": 1.801, "bond_order": 0.57, "charge": -0.61, "hydrogen_bonds_accepted": 0, "angle_from_the_leaving_atom": 170}, {"atoms": "Ge2–H10", "group": "H", "length_ang": 1.519, "bond_order": 0.88, "charge": -0.09, "angle_from_the_leaving_atom": 77}]}, {"point": "intermediate 2", "what": "an intermediate with the bond broken and a new group on the centre", "molecules": "GeH₃O₂F + GeH₃⁻ + 3 H₂O", "free_energy_at_25_C_kJ_per_mol": {"ωB97M-V": 106.7, "PBE0-D3(BJ)": 107.5, "r²SCAN-D4": 97.6, "LC-ωPBE-D3(BJ)": 129.8, "ωB97M-V in C-PCM": 91.9}, "energy_without_thermal_terms_by_ωB97M-V_kJ_per_mol": 39.2, "centre": "Ge2", "centre's_charge": 1.54, "centre's_neighbours": [{"atoms": "Ge2–Ge4", "group": "GeH₃, which leaves", "length_ang": 4.331, "bond_order": 0, "charge": -0.37}, {"atoms": "Ge2–O1", "group": "OH", "length_ang": 1.764, "bond_order": 0.84, "charge": -0.89, "hydrogen_bonds_accepted": 0, "angle_from_the_leaving_atom": 70}, {"atoms": "Ge2–O3", "group": "OH", "length_ang": 1.777, "bond_order": 0.79, "charge": -0.85, "hydrogen_bonds_accepted": 1, "angle_from_the_leaving_atom": 44}, {"atoms": "Ge2–F5", "group": "F", "length_ang": 1.796, "bond_order": 0.58, "charge": -0.58, "hydrogen_bonds_accepted": 1, "angle_from_the_leaving_atom": 123}, {"atoms": "Ge2–H10", "group": "H", "length_ang": 1.519, "bond_order": 0.9, "charge": -0.08, "angle_from_the_leaving_atom": 128}]}, {"point": "saddle 3", "what": "Between the two ends of its descents, Ge2–O8 forms.", "unstable_mode_per_cm": "82i", "that_mode_mostly_changes": ["Ge2–O8"], "free_energy_at_25_C_kJ_per_mol": {"ωB97M-V": 112.9, "PBE0-D3(BJ)": 116.5, "r²SCAN-D4": 106.8, "LC-ωPBE-D3(BJ)": 135.3, "ωB97M-V in C-PCM": 94.2}, "energy_without_thermal_terms_by_ωB97M-V_kJ_per_mol": 50.0, "centre": "Ge2", "centre's_charge": 1.55, "centre's_neighbours": [{"atoms": "Ge2–Ge4", "group": "GeH₃, which leaves", "length_ang": 4.46, "bond_order": 0, "charge": -0.39}, {"atoms": "Ge2–O1", "group": "OH", "length_ang": 1.78, "bond_order": 0.78, "charge": -0.88, "hydrogen_bonds_accepted": 0, "angle_from_the_leaving_atom": 74}, {"atoms": "Ge2–O3", "group": "OH", "length_ang": 1.779, "bond_order": 0.78, "charge": -0.85, "hydrogen_bonds_accepted": 1, "angle_from_the_leaving_atom": 41}, {"atoms": "Ge2–F5", "group": "F", "length_ang": 1.782, "bond_order": 0.6, "charge": -0.6, "hydrogen_bonds_accepted": 0, "angle_from_the_leaving_atom": 122}, {"atoms": "Ge2–O8", "group": "OH₂", "length_ang": 3.013, "bond_order": 0.05, "charge": -0.8, "hydrogen_bonds_accepted": 1, "angle_from_the_leaving_atom": 53}, {"atoms": "Ge2–H10", "group": "H", "length_ang": 1.52, "bond_order": 0.88, "charge": -0.1, "angle_from_the_leaving_atom": 128}], "other_imaginary_modes_counted_as_real_per_cm": ["48i"]}, {"point": "intermediate 3", "what": "an intermediate with the bond broken and a new group on the centre", "molecules": "GeH₅O₃F + GeH₃⁻ + 2 H₂O", "free_energy_at_25_C_kJ_per_mol": {"ωB97M-V": 105.2, "PBE0-D3(BJ)": 111.4, "r²SCAN-D4": 97.2, "LC-ωPBE-D3(BJ)": 129.1, "ωB97M-V in C-PCM": 84.9}, "energy_without_thermal_terms_by_ωB97M-V_kJ_per_mol": 36.4, "centre": "Ge2", "centre's_charge": 1.51, "centre's_neighbours": [{"atoms": "Ge2–Ge4", "group": "GeH₃, which leaves", "length_ang": 4.484, "bond_order": 0, "charge": -0.38}, {"atoms": "Ge2–O1", "group": "OH", "length_ang": 1.812, "bond_order": 0.7, "charge": -0.85, "hydrogen_bonds_accepted": 1, "angle_from_the_leaving_atom": 65}, {"atoms": "Ge2–O3", "group": "OH", "length_ang": 1.801, "bond_order": 0.74, "charge": -0.89, "hydrogen_bonds_accepted": 0, "angle_from_the_leaving_atom": 127}, {"atoms": "Ge2–F5", "group": "F", "length_ang": 1.872, "bond_order": 0.48, "charge": -0.66, "hydrogen_bonds_accepted": 0, "angle_from_the_leaving_atom": 139}, {"atoms": "Ge2–O8", "group": "OH₂", "length_ang": 2.055, "bond_order": 0.38, "charge": -0.71, "hydrogen_bonds_accepted": 0, "angle_from_the_leaving_atom": 43}, {"atoms": "Ge2–H10", "group": "H", "length_ang": 1.522, "bond_order": 0.86, "charge": -0.13, "angle_from_the_leaving_atom": 73}]}, {"point": "saddle 4", "what": "Between the two ends of its descents, H17 moves from O8 to Ge4.", "unstable_mode_per_cm": "1309i", "that_mode_mostly_changes": ["O8–H17", "Ge4–H17"], "free_energy_at_25_C_kJ_per_mol": {"ωB97M-V": 114.5, "PBE0-D3(BJ)": 116.6, "r²SCAN-D4": 96.3, "LC-ωPBE-D3(BJ)": 130.0, "ωB97M-V in C-PCM": 92.4}, "energy_without_thermal_terms_by_ωB97M-V_kJ_per_mol": 55.5, "centre": "Ge2", "centre's_charge": 1.5, "centre's_neighbours": [{"atoms": "Ge2–Ge4", "group": "GeH₃, which leaves", "length_ang": 4.327, "bond_order": 0, "charge": -0.12}, {"atoms": "Ge2–O1", "group": "OH", "length_ang": 1.823, "bond_order": 0.69, "charge": -0.85, "hydrogen_bonds_accepted": 1, "angle_from_the_leaving_atom": 65}, {"atoms": "Ge2–O3", "group": "OH", "length_ang": 1.812, "bond_order": 0.73, "charge": -0.9, "hydrogen_bonds_accepted": 0, "angle_from_the_leaving_atom": 127}, {"atoms": "Ge2–F5", "group": "F", "length_ang": 1.914, "bond_order": 0.44, "charge": -0.68, "hydrogen_bonds_accepted": 0, "angle_from_the_leaving_atom": 141}, {"atoms": "Ge2–O8", "group": "OH₂", "length_ang": 1.951, "bond_order": 0.49, "charge": -0.79, "hydrogen_bonds_accepted": 0, "angle_from_the_leaving_atom": 40}, {"atoms": "Ge2–H10", "group": "H", "length_ang": 1.528, "bond_order": 0.86, "charge": -0.14, "angle_from_the_leaving_atom": 80}], "other_changing_bonds": [{"atoms": "Ge4–H17", "length_ang": 1.852, "bond_order": 0.55}, {"atoms": "O8–H17", "length_ang": 1.25, "bond_order": 0.38}]}, {"point": "the products' complex", "molecules": "GeH₄O₃F⁻ + GeH₄ + 2 H₂O", "free_energy_at_25_C_kJ_per_mol": {"ωB97M-V": 22.4, "PBE0-D3(BJ)": 39.1, "r²SCAN-D4": 21.6, "LC-ωPBE-D3(BJ)": 32.2, "ωB97M-V in C-PCM": 10.3}, "energy_without_thermal_terms_by_ωB97M-V_kJ_per_mol": -41.9, "centre": "Ge2", "centre's_charge": 1.49, "centre's_neighbours": [{"atoms": "Ge2–Ge4", "group": "GeH₄, which leaves", "length_ang": 4.606, "bond_order": 0, "charge": 0.39}, {"atoms": "Ge2–O1", "group": "OH", "length_ang": 1.831, "bond_order": 0.67, "charge": -0.85, "hydrogen_bonds_accepted": 1}, {"atoms": "Ge2–O3", "group": "OH", "length_ang": 1.886, "bond_order": 0.59, "charge": -0.89, "hydrogen_bonds_accepted": 1}, {"atoms": "Ge2–F5", "group": "F", "length_ang": 1.95, "bond_order": 0.41, "charge": -0.7, "hydrogen_bonds_accepted": 0}, {"atoms": "Ge2–O8", "group": "OH", "length_ang": 1.82, "bond_order": 0.71, "charge": -0.9, "hydrogen_bonds_accepted": 0}, {"atoms": "Ge2–H10", "group": "H", "length_ang": 1.532, "bond_order": 0.85, "charge": -0.16}], "imaginary_modes_counted_as_real_per_cm": ["30i"]}], "barrier": {"at_25_C_kJ_per_mol": {"ωB97M-V": 114.5, "PBE0-D3(BJ)": 116.6, "r²SCAN-D4": 106.8, "LC-ωPBE-D3(BJ)": 135.3, "ωB97M-V in C-PCM": 94.2}, "range_over_the_methods_kJ_per_mol": 41.1, "that_range_as_percent_of_ωB97M-V's_barrier": 36, "by_ωB97M-V_it_runs": "from the separate reactants to saddle 4", "its_parts_by_ωB97M-V_kJ_per_mol": {"energy_in_a_vacuum": -65.4, "the_continuum": 120.9, "zero_point_energy": -2.0, "thermal_enthalpy": -4.6, "minus_T_times_entropy": 65.7}, "the_same_rise_by_the_structures'_B3LYP-D4_kJ_per_mol": 135.4}, "rates": [{"celsius": 25, "barrier_by_ωB97M-V_kJ_per_mol": 114.5, "log10_of_the_rate_per_second_with_1_mol_per_L_of_etchant": {"ωB97M-V": -7.3, "PBE0-D3(BJ)": -7.6, "r²SCAN-D4": -5.9, "LC-ωPBE-D3(BJ)": -10.9, "ωB97M-V in C-PCM": -3.7}, "log10_of_the_dilute_rate_constant_from_the_separate_reactants_by_ωB97M-V_L_per_mol_s": -7.3}, {"celsius": 80, "barrier_by_ωB97M-V_kJ_per_mol": 126.2, "log10_of_the_rate_per_second_with_1_mol_per_L_of_etchant": {"ωB97M-V": -5.8, "PBE0-D3(BJ)": -6.1, "r²SCAN-D4": -4.6, "LC-ωPBE-D3(BJ)": -8.8, "ωB97M-V in C-PCM": -2.7}}], "another_path": {"mechanism": "associative: the centre takes a new group, and the bond breaks afterwards", "points": ["the reactants' complex", "saddle 1", "intermediate 1", "saddle 2", "intermediate 2", {"point": "saddle 5", "what": "Between the two ends of its descents, H11 moves from O3 to Ge4.", "unstable_mode_per_cm": "1387i", "that_mode_mostly_changes": ["O3–H11", "Ge4–H11"], "free_energy_at_25_C_kJ_per_mol": {"ωB97M-V": 123.6, "PBE0-D3(BJ)": 118.4, "r²SCAN-D4": 101.8, "LC-ωPBE-D3(BJ)": 138.3, "ωB97M-V in C-PCM": 108.3}, "energy_without_thermal_terms_by_ωB97M-V_kJ_per_mol": 65.0, "centre": "Ge2", "centre's_charge": 1.5, "centre's_neighbours": [{"atoms": "Ge2–Ge4", "group": "GeH₃, which leaves", "length_ang": 4.201, "bond_order": 0, "charge": -0.09}, {"atoms": "Ge2–O1", "group": "OH", "length_ang": 1.78, "bond_order": 0.8, "charge": -0.9, "hydrogen_bonds_accepted": 0, "angle_from_the_leaving_atom": 74}, {"atoms": "Ge2–O3", "group": "OH", "length_ang": 1.744, "bond_order": 0.91, "charge": -0.94, "hydrogen_bonds_accepted": 1, "angle_from_the_leaving_atom": 40}, {"atoms": "Ge2–F5", "group": "F", "length_ang": 1.816, "bond_order": 0.55, "charge": -0.59, "hydrogen_bonds_accepted": 1, "angle_from_the_leaving_atom": 124}, {"atoms": "Ge2–H10", "group": "H", "length_ang": 1.525, "bond_order": 0.89, "charge": -0.1, "angle_from_the_leaving_atom": 129}], "other_changing_bonds": [{"atoms": "O3–H11", "length_ang": 1.274, "bond_order": 0.36}, {"atoms": "Ge4–H11", "length_ang": 1.817, "bond_order": 0.58}]}, "the products' complex"], "barrier_at_25_C_kJ_per_mol": {"ωB97M-V": 123.6, "PBE0-D3(BJ)": 118.4, "r²SCAN-D4": 104.6, "LC-ωPBE-D3(BJ)": 138.3, "ωB97M-V in C-PCM": 108.3}}, "net_reaction": {"about": "That bond's reaction with the neutral reagent, between separate molecules in the continuum with no explicit water, each at 1 mol/L but for water, which is pure. Against eight measured equilibria, ωB97M-V's net reactions are 28 kJ/mol (109%) too favourable for the four in which HF replaces a borate's OH, and 6 (47%) off on average for the rest. Against the NBS tables (Wagman et al., J. Phys. Chem. Ref. Data 11, Suppl. 2, 1982), ωB97M-V in SMD hydrates a lone HF 14 kJ/mol (43%) too weakly, and a water 4 kJ/mol (16%) too strongly, which by itself makes the side with HF too high.", "smiles": "F + [OH][GeH]([OH])[GeH3] >> [GeH4] + [OH][GeH]([OH])[F]", "free_energy_at_25_C_kJ_per_mol": {"ωB97M-V": -50.1, "PBE0-D3(BJ)": -37.2, "r²SCAN-D4": -51.2, "LC-ωPBE-D3(BJ)": -47.0, "CCSD(T)": -43.2, "ωB97M-V in C-PCM": -51.4}, "energy_without_thermal_terms_by_ωB97M-V_kJ_per_mol": -40.7}, "other_saddles_or_held_points": {"about": "These are the structures' own B3LYP-D4 energies, with no thermal terms, above the reactants' complex. None is on the paths above.", "list": [{"between": ["the reactants' complex", "an adduct"], "is_a_saddle": true, "energy_kJ_per_mol": 81.7, "changing_bonds_ang": ["Ge–O 2.08", "F–H 1.14", "O–H 1.32", "O–H 1.12", "O–H 1.21"]}]}, "starts_in_the_search": 9052, "series": ["Ge–GeH₃, with H or OH on the centre, in which what changes is the number of OH groups on the centre", "GeH(OH)₂–GeH₃ with each etchant"], "structures_ang": {"the separate cluster": ["O -1.047 -1.792 -0.688", "Ge -0.960 -0.060 -0.128", "O -1.459 -0.061 1.626", "Ge 1.295 0.834 -0.391", "H -0.234 -2.281 -0.481", "H -2.161 0.590 -0.828", "H -0.713 -0.266 2.212", "H 1.329 2.286 0.114", "H 2.259 -0.032 0.440", "H 1.692 0.783 -1.876"], "the reactants' complex": ["O 0.817 -1.413 -0.978", "Ge 0.225 -1.665 0.711", "O -1.271 -0.638 0.896", "Ge 1.896 -0.965 2.346", "F 1.035 1.156 -1.381", "O -0.191 1.897 0.768", "O -1.020 1.210 -2.946", "O -2.750 -0.442 -1.478", "H 0.471 1.939 1.475", "H -0.286 -3.114 0.746", "H -0.992 0.311 0.945", "H 3.153 -1.846 2.217", "H 1.323 -1.104 3.770", "H 2.277 0.505 2.093", "H 0.328 1.654 -0.054", "H 0.961 -0.439 -1.150", "H -1.335 2.125 -2.981", "H -0.211 1.235 -2.357", "H -2.171 0.148 -2.011", "H -2.258 -0.555 -0.633"], "saddle 1": ["O 1.026 1.866 2.120", "Ge 0.094 0.930 0.839", "O 1.372 -0.325 0.430", "Ge -1.813 0.027 2.037", "F -0.891 -0.626 -0.951", "O 0.503 0.148 -3.045", "O 2.955 0.666 -1.596", "O -2.122 -2.856 -0.533", "H 1.739 2.394 1.728", "H -0.055 1.914 -0.334", "H 0.898 -0.950 -0.151", "H -1.914 0.675 3.433", "H -3.106 0.308 1.254", "H -1.630 -1.492 2.200", "H -0.048 -0.148 -2.274", "H 1.368 0.369 -2.645", "H 3.080 1.615 -1.449", "H 2.466 0.349 -0.797", "H -1.646 -1.990 -0.689", "H -2.277 -2.873 0.422"], "intermediate 1": ["O -0.245 -1.354 -0.343", "Ge 0.806 0.162 -0.227", "O -0.231 1.038 -1.583", "Ge 2.980 -0.014 -1.302", "F 1.647 -0.836 1.400", "O -0.408 -0.730 3.153", "O -2.469 -0.594 1.118", "O -2.586 1.733 -0.471", "H 0.162 -2.030 0.222", "H 0.393 1.220 0.809", "H -0.241 0.548 -2.420", "H 4.030 0.805 -0.524", "H 2.938 0.502 -2.757", "H 3.432 -1.489 -1.317", "H 0.378 -0.783 2.558", "H -1.160 -0.612 2.537", "H -2.626 0.270 0.674", "H -1.751 -0.982 0.563", "H -1.753 1.482 -0.961", "H -3.295 1.665 -1.127"], "saddle 2": ["O -0.069 0.275 1.813", "Ge -0.588 -1.428 1.764", "O 0.669 -2.544 1.156", "Ge -0.776 -1.113 -1.610", "F -0.434 -1.886 3.499", "O -1.317 2.079 0.124", "O 2.326 0.806 0.716", "O 1.056 2.099 -1.351", "H 0.854 0.412 1.456", "H -2.070 -1.618 1.493", "H 0.631 -2.459 0.179", "H -2.017 -0.098 -1.620", "H 0.110 -0.244 -2.627", "H -1.381 -2.065 -2.745", "H -0.948 1.442 0.782", "H 2.726 -0.008 0.373", "H 0.208 2.204 -0.856", "H 1.963 1.269 -0.082", "H 0.860 1.371 -1.970", "H -1.803 1.507 -0.495"], "intermediate 2": ["O 1.016 1.968 0.993", "Ge -0.677 1.659 1.377", "O -1.544 0.792 0.091", "Ge 0.084 0.639 -2.763", "F -0.673 0.451 2.706", "O -1.681 -1.973 0.195", "O 0.656 -1.904 1.666", "O 2.210 -0.266 0.083", "H 1.484 1.163 0.627", "H -1.376 2.893 1.921", "H -1.066 0.815 -0.806", "H 1.407 -0.257 -2.580", "H -0.334 -0.058 -4.139", "H 0.858 1.858 -3.447", "H -1.724 -0.988 0.182", "H -2.443 -2.252 0.724", "H -0.161 -2.057 1.132", "H 0.377 -1.207 2.287", "H 1.905 -0.350 -0.841", "H 1.679 -0.927 0.593"], "saddle 3": ["O 1.734 0.451 -2.223", "Ge 0.920 1.595 -1.129", "O 0.928 1.073 0.573", "Ge 1.567 -2.144 1.217", "F 2.120 2.912 -1.131", "O -1.571 1.355 1.713", "O -2.808 0.289 -0.490", "O -0.564 -1.008 -1.441", "H 1.130 -0.311 -2.319", "H -0.396 2.203 -1.586", "H 1.114 0.089 0.698", "H 1.352 -2.604 2.730", "H 3.141 -2.414 1.201", "H 1.176 -3.555 0.579", "H -1.739 2.300 1.847", "H -1.393 -0.582 -1.112", "H -0.116 -1.338 -0.636", "H -3.505 -0.313 -0.189", "H -0.649 1.306 1.362", "H -2.442 0.694 0.337"], "intermediate 3": ["O 1.058 1.267 0.410", "Ge 1.078 1.239 -1.402", "O -0.189 2.234 -2.206", "Ge 0.542 -2.764 0.547", "F 2.325 2.634 -1.459", "O -0.758 0.275 2.199", "O -2.520 0.521 0.125", "O -0.391 -0.195 -1.314", "H 1.675 1.940 0.740", "H 1.951 0.244 -2.153", "H 0.166 3.117 -2.394", "H 2.060 -3.007 0.991", "H 0.135 -4.309 0.603", "H 0.033 -2.453 2.041", "H -0.553 -0.678 2.233", "H -1.232 0.081 -0.838", "H -0.083 -1.035 -0.836", "H -2.024 0.412 0.977", "H -0.066 0.640 1.594", "H -3.207 -0.163 0.140"], "saddle 4": ["O 1.075 1.145 0.515", "Ge 1.108 1.076 -1.307", "O -0.142 2.063 -2.171", "Ge 0.500 -2.726 0.666", "F 2.266 2.600 -1.293", "O -0.994 0.423 2.117", "O -2.590 0.272 -0.113", "O -0.167 -0.400 -1.273", "H 1.631 1.879 0.822", "H 2.155 0.230 -2.030", "H 0.215 2.950 -2.330", "H 2.004 -3.077 0.987", "H -0.066 -4.180 0.430", "H -0.025 -2.482 2.139", "H -0.817 -0.507 2.336", "H -1.063 -0.134 -0.947", "H 0.133 -1.358 -0.528", "H -2.127 0.367 0.756", "H -0.215 0.692 1.567", "H -2.881 1.168 -0.342"], "the products' complex": ["O 0.697 1.144 0.036", "Ge -0.010 1.207 -1.652", "O -1.346 -0.052 -1.224", "Ge 1.169 -2.441 0.900", "F 1.422 2.464 -2.072", "O -0.536 0.914 2.441", "O -2.914 0.669 0.904", "O 0.762 0.065 -2.841", "H 1.472 1.726 0.070", "H -1.032 2.276 -2.055", "H -0.972 -0.900 -0.937", "H -0.281 -2.410 0.385", "H 1.280 -1.581 2.170", "H 1.552 -3.895 1.234", "H -0.063 0.988 1.572", "H 2.114 -1.898 -0.183", "H 1.554 0.490 -3.206", "H -2.405 0.415 0.093", "H -0.260 0.054 2.792", "H -2.205 0.765 1.574"], "saddle 5": ["O 0.619 -1.430 -1.908", "Ge -0.714 -1.985 -0.867", "O -0.604 -1.415 0.778", "Ge 2.048 -0.121 1.690", "F -2.172 -1.163 -1.570", "O -1.726 1.635 -1.188", "O -1.834 0.891 1.465", "O 0.972 1.263 -1.601", "H 0.803 -0.459 -1.796", "H -0.952 -3.472 -1.108", "H 0.513 -0.921 1.138", "H 2.410 1.218 0.932", "H 3.407 -0.898 1.520", "H 2.187 0.373 3.178", "H -2.011 0.770 -1.538", "H -1.788 1.502 -0.211", "H -1.180 1.339 2.023", "H -1.410 0.020 1.234", "H 0.021 1.482 -1.433", "H 1.410 1.371 -0.740"]}, "run_times": ["search by a learned potential (OrbMol-v2) plus a model of solvation, 2 runs (10 to 20 atoms): 170 to 828 s each on 16 vCPUs (Intel Xeon).", "convergence of saddles, with the descents to their ends, by B3LYP-D4 in C-PCM water, in PySCF, 7 runs (20 atoms): 61 to 745 s each on 8 vCPUs (AMD EPYC).", "relaxation of the lowest candidates by B3LYP-D4 in C-PCM water, in PySCF, 5 runs (20 atoms): 290 to 385 s each on 8 vCPUs (AMD EPYC, Intel Xeon).", "vibrations by B3LYP-D4 in C-PCM water, in PySCF, 10 runs (20 atoms): 316 to 472 s each on 16 vCPUs (AMD EPYC).", "search by a learned potential (OrbMol-v2) plus a model of solvation, 4 runs (2 to 10 atoms): 11 to 240 s each on 4 vCPUs (AMD EPYC).", "relaxation of the lowest candidates by B3LYP-D4 in C-PCM water, in PySCF, 5 runs (2 to 10 atoms): 12 to 159 s each on 4 vCPUs (AMD EPYC, Intel Xeon).", "vibrations by B3LYP-D4 in C-PCM water, in PySCF, 5 runs (2 to 10 atoms): 7 to 172 s each on 4 vCPUs (AMD EPYC, Intel Xeon).", "def2-TZVPD single points in PySCF, in four functionals in SMD water, and in ωB97M-V also in C-PCM and a vacuum, 15 runs (2 to 20 atoms): 11 to 610 s each on 4 vCPUs (AMD EPYC, Intel Xeon)."]}